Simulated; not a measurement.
{"formula": "Sr3Cu2Si4", "space_group": "C2/m", "property": "relaxed structure and formation energy", "method": {"name": "r²SCAN", "program": "dft", "known_error": "On alloys and other crystals with few anions or none in our tests, it missed measured formation enthalpies by 0.05 eV per atom and volumes by 1.5% on average. Its competing phases and elements may have used any of our builds. Put on one zero, their energies agreed within 0.13 meV per atom in nine of ten, but about one magnetic run in fifty ended in another state."}, "notes": ["A learned potential took the relaxation's first steps, and DFT finished it. No distortion of lower symmetry was looked for, except any that an order of spins or orbitals brings, so the crystal may be unstable against one.", "The hull is built from a list of measured and predicted phases of these elements, in the same method. Most of those were relaxed by a learned potential and then loosely by DFT, which in a few left the potential's cell as it was.", "In our tests the cohesive energies of 22 transition metals missed by 0.4 eV per atom on average, and a compound carries its elements' errors in proportion.", "The states at the Fermi level are averaged over about 0.1 eV.", "A label such as Sr1 counts that element's sites, in the structure's order.", "The formation energy is relative to fcc Sr (ferromagnetic in r²SCAN, unlike the real metal; the moments lower that metal by about 8 meV per Sr atom), fcc Cu and diamond Si.", "Our list of phases has no other structure of this formula, so none was compared."], "values": {"formation_energy_eV_per_atom": -0.488, "energy_above_hull_meV_per_atom": 17, "cohesive_energy_eV_per_atom": 4.03, "band_gap_eV": 0.0, "states_at_fermi_level_per_eV_per_atom": 0.41, "unenhanced_sommerfeld_coefficient_mJ_per_K2_per_mol_of_atoms": 0.97, "density_g_per_cm3": 4.1, "volume_Å3_per_atom": 22.62, "magnetic_order": "none", "dimensions_of_bonding": 3, "is_polar": false, "nearest_neighbours_Å": {"Cu–Si": 2.34, "Sr–Si": 3.29}, "neighbours": {"Sr1": "8 Si (4 at 3.29, 2 at 3.34 and 2 at 3.40 Å), 4 Cu at 3.31 Å and 6 Sr (2 at 4.04 and 4 at 4.13 Å)", "Sr2": "8 Si at 3.29 to 3.42 Å, 4 Cu (1 at 3.31, 1 at 3.32 and 2 at 3.34 Å) and 6 Sr (2 at 4.04, 2 at 4.11 and 2 at 4.13 Å)", "Cu": "3 Si at 2.34 Å and 6 Sr (3 at 3.31, 1 at 3.32 and 2 at 3.34 Å)", "Si1": "2 Cu at 2.34 Å, 1 Si at 2.38 Å and 6 Sr (4 at 3.29, 1 at 3.34 and 1 at 3.37 Å)", "Si2": "1 Cu at 2.34 Å, 2 Si at 2.43 Å and 6 Sr at 3.29 to 3.42 Å"}, "lowest_mixture_of_other_formulas": [{"formula": "Sr2CuSi3", "space_group": "Fmmm", "share_of_atoms": 0.733, "formation_energy_eV_per_atom": -0.549, "structure_is_from": "OQMD"}, {"formula": "Sr2Cu3Si2", "space_group": "R-3m", "share_of_atoms": 0.233, "formation_energy_eV_per_atom": -0.369, "structure_is_from": "our own calculations"}, {"formula": "Sr2Si", "space_group": "Pnma", "share_of_atoms": 0.033, "formation_energy_eV_per_atom": -0.463, "structure_is_from": "the Materials Project"}], "energy_above_that_mixture_meV_per_atom": 17}, "structure": {"cell": {"a": 11.802, "b": 4.043, "c": 8.561, "beta": 94.62}, "sites": [["Sr", "2a", 0, 0, 0], ["Sr", "4i", 0.3347, 0, 0.3358], ["Cu", "4i", 0.3902, 0, 0.7209], ["Si", "4i", 0.0546, 0, 0.3888], ["Si", "4i", 0.2811, 0, 0.9368]], "relaxed_in": "r²SCAN", "before_relaxation": {"source": "a calculated one from the Alexandria database", "space_group": "C2/m", "cell": {"a": 11.841, "b": 4.054, "c": 8.615, "beta": 94.92}, "sites": [["Sr", "2a", 0, 0, 0], ["Sr", "4i", 0.3346, 0, 0.3349], ["Cu", "4i", 0.3896, 0, 0.7213], ["Si", "4i", 0.054, 0, 0.39], ["Si", "4i", 0.2808, 0, 0.9369]]}}, "notes_on_the_results": {"notes": ["The relaxed crystal is itself among the listed phases, one from Alexandria.", "No moments survive from a start with parallel spins."]}, "run_times": {"relaxation_and_ground_state": ["The learned potential PET-MAD, first guess at the structure, which DFT may not use (9 atoms): 12 s on 4 vCPUs (AMD EPYC).", "r²SCAN single point, 2 runs (9 atoms): 15 s (162 k-points, light settings) and 17 s (48 k-points, spin-polarised) on 4 vCPUs (AMD EPYC).", "r²SCAN single point, 2 runs (9 atoms): 7 s (162 k-points, spin-polarised, light settings) and 9 s (432 k-points) on 16 vCPUs (AMD EPYC).", "r²SCAN relaxation (9 atoms, 200 k-points, 5 steps): 12 s on 16 vCPUs (AMD EPYC).", "r²SCAN single point with band energies (9 atoms, 240 k-points, bands at 282 k-points): 16 s on 16 vCPUs (AMD EPYC).", "Together these used 15 vCPU-minutes."]}}